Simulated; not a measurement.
{"formula": "Bi", "space_group": "R-3m", "property": "relaxed structure and ground state", "method": {"name": "vdW-DF2", "program": "VASP 6.6.1", "in_general": "The crystal is relaxed with density functional theory in VASP, a plane-wave PAW code, using vdW-DF2, a nonlocal van der Waals functional, with spin. DFT starts from a learned potential's guess (PET-MAD or PET-OMat) where that lies near the starting structure, and from the starting structure too where the guess goes far. A few collinear magnetic orders are tried wherever a moment survives, and the relaxation keeps the starting symmetry unless such an order lowers it. All this is at 0 K, for perfectly ordered crystals, without zero-point energy, spin–orbit coupling or a Hubbard U. VASP gives the energies, forces and stresses, and our own optimiser moves the atoms and the cell, with the stress corrected for the finite cutoff."}, "structure": {"cell": {"a": 4.711, "c": 13.163}, "sites": [["Bi", "6c", 0, 0, 0.2289]], "relaxed_in": "vdW-DF2", "starting_structure": "a measured one from the Crystallography Open Database", "before_relaxation": {"space_group": "R-3m", "cell": {"a": 4.546, "c": 11.862}, "sites": [["Bi", "6c", 0, 0, 0.2339]]}}, "values": {"volume_Å3_per_atom": 42.17, "density_g_per_cm3": 8.23, "formation_energy_eV_per_atom": 0.0, "band_gap_eV": 0.0, "magnetic_order": "none"}, "measured": ["Measured at 298 K: a = 4.546 Å and c = 11.862 Å (Schiferl and Barrett, Journal of Applied Crystallography, 1969; COD 9009658). The relaxed volume is 19.2% larger. In the measured cell, the relaxed fractional coordinates put every atom within 0.06 Å of its measured place."], "notes_on_the_results": {"notes": ["Relaxed Bi: space group R-3m, 2 atoms in the primitive cell, 42.17 Å³ per atom, 8.23 g/cm³", "Neighbours: Bi has 3 Bi at 3.18 Å [trigonal pyramid].", "The strongest bonds, judged by their lengths, form layers, and the shortest contact between those is Bi–Bi at 3.87 Å.", "Formation energy: 0.000 eV per atom, from rhombohedral Bi (space group R-3m).", "Magnetism: no moments survive from a start with parallel spins.", "Band gap (vdW-DF2): none, as the valence and conduction bands overlap, by at least 0.23 eV. The density of states at the Fermi level, averaged over about 0.1 eV, is 0.11 per eV per atom."]}, "run_times": {"this_calculation": ["VASP, vdW-DF2 single point (2 atoms, 4×4×4 k-mesh, spin-polarised, light settings): 22 s on 16 vCPUs (Intel Xeon).", "The learned potential PET-OMat, finite-difference Hessian to precondition DFT's relaxation, 2 runs (2 atoms): 8 to 13 s each on 4 vCPUs (AMD EPYC).", "VASP, vdW-DF2 relaxation, 2 runs (2 atoms): 59 s (320 k-points, 4 steps) and 82 s (5×5×5 k-mesh, 6 steps) on 16 vCPUs (AMD EPYC).", "VASP, vdW-DF2 single point with band energies (2 atoms, 320 k-points, bands at 805 k-points): 47 s on 16 vCPUs (AMD EPYC).", "Together these used 57 vCPU-minutes."]}}